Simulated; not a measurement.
{"step": "Al(CH3)3* + RuF5* → Al(CH3)3F* + RuF4*", "face": "RuAl(110)", "about": "Part of a network of reactions for the thermal atomic layer deposition of RuAl on itself. The slab was cut from the crystal at rev-vdW-DF2's lattice (a = 2.993 Å), and is 6.3 Å thick, with its lowest 50% of atoms held and Al and Ru outermost. In rev-vdW-DF2 its surface energy is 42% above that of the lowest face that was tried, (100), at chemical potentials midway between those of the film's equilibria with its two neighbouring solids. In rev-vdW-DF2's tests of this slab with Cl, CO and an adatom, a finer k-mesh than the energies' moved an energy of adsorption by up to 0.007 eV (0.4%), a wider cell (where the site was the same) by 0.01 eV (0.6%), and more held layers by 0.05 eV (2.7%), where the percentages are of those energies' mean size. The clean slab has no moment in rev-vdW-DF2, but r²SCAN+rVV10 has a magnetic state that is 1 meV an atom lower, which isn't used.", "method": "Plane-wave PAW DFT in our DFT code. rev-vdW-DF2 made the structures and vibrations, from starts that learned potentials proposed, and r²SCAN+rVV10, optB88-vdW and RPBE are single points on those structures. optB88-vdW is close kin to rev-vdW-DF2, so their agreement shows little, and RPBE has no dispersion, so it binds large fragments too weakly. A star marks what is adsorbed. Each fragment is alone in its cell on a clean face, where a film that grows is crowded and rough. Energies are electronic, with no zero-point energy unless they say so. The slab is Al56Ru56, with its lowest 56 atoms held, in a cell of 1.77 nm² by 25 Å, with a dipole correction. Its k-mesh is 2×2 shifted for structures and 3×3 shifted for energies, which are extrapolated from a Gaussian smearing of 0.2 eV. Each energy had a search for lower electronic states. rev-vdW-DF2's also tested for a magnet, and the other methods have spin only where it found one. Wavenumbers are with the slab held still, so by the reduced mass the stretch of a bond to one of its atoms is too low, by up to about half where that atom is much the lighter. Reactants and products are each at their lowest found, and apart, from runs that aren't among those timed here. For a metal complex that any cycle doses, a whole silane, H2, O2, O3 and N2O, that is only among the forms in which it lands from the gas. Atoms count as bonded within 1.22 times the sum of their covalent radii plus 0.1 Å, and hollows of different stacking aren't told apart.", "search": "The learned potential PET-MAD began 36 scans and 80 guesses with the bonds half made, and refined the lowest, which it also tried at 24 other places. Another learned potential climbed from 32 copies of the lowest tops. DFT tried 1 of the lowest paths, and a lower one may exist. Moves between sites and conformers are taken to be faster than the step. One calculator jumped between all these structures, which is the likely cause of any warning on its trajectory's energy.", "known_errors": ["Against 15 barriers of small molecules on Ru, Rh, Ir and NiAl, derived from measurements (three are those of functionals that match molecular beams, one of them RPBE), the mean absolute error was 0.41 eV (46% of the mean size) in rev-vdW-DF2, 0.50 (55%) in r²SCAN+rVV10, 0.35 (39%) in optB88-vdW and 0.16 (18%) in RPBE. On average rev-vdW-DF2 put the 7 from the gas 0.56 eV (77%) too low, the 5 splittings on the surface 0.29 eV (31%) too low and the 3 recombinations 0.28 eV (22%) too high. In rev-vdW-DF2, 29 differences between them of over 0.2 eV (0.87 on average) were 58% off, and 86% had the right sign. So rev-vdW-DF2 missed our pass mark (0.2 eV and 25%, with differences under 50% off and 85% right in sign). RPBE met it. Trends between faces are barely tested. No measured case had a halogen, a precursor or a large ligand, or was on Mo or a silicide.", "In all 26 whole reactions that were checked against tabulated enthalpies (of metal halides, carbonyls and RuO₄), all four methods put the way from the gaseous precursor to the film too far uphill, by a mean 1.6 to 1.9 eV a molecule (47% to 57% of the mean size). Their spread doesn't show this error, and how it's shared among the steps is unknown.", "A random 162 steps were searched again on PET-MAD alone, about three times as hard and from another seed. In rev-vdW-DF2 its top was over 0.1 eV lower (about 14% of a typical barrier) in 24, and that much higher in 11. Only 10 of the lower ones were converged saddles that lead to the products, and those were at most 0.5 eV lower.", "As a test of the program alone, VASP made r²SCAN+rVV10 single points on the same structures for 1099 steps of smaller fragments without spin. Its barriers differed from our DFT code's by a mean 0.004 eV (0.6% of their mean size), and by at most 0.03."], "outcome": "On the lowest proposed path DFT couldn't converge this step's saddle, so the barrier is only an estimate, which may be too high or too low. The top is no stationary point: DFT relaxed it with its reacting coordinates held where PET-MAD's path was highest, and with springs on any other bond within the adsorbate that was about to part. ", "reaction_energy_eV": {"rev-vdW-DF2": -0.89, "r²SCAN+rVV10": -0.8, "optB88-vdW": -0.95, "RPBE": -0.75, "range": "0.20 eV, 24% of their mean size (0.15 eV without RPBE)", "signs": "agree"}, "in_rev-vdW-DF2": {"apart": {"Al(CH3)3*": "Al to 1 Al and 2 Ru; C to 1 Ru (×2)", "RuF5*": "Ru to 2 Al and 1 Ru; F to 1 Al (×4)", "Al(CH3)3F*": "Al to 1 Al and 1 Ru; C to 2 Ru; H to 1 Ru; F to 1 Al", "RuF4*": "Ru to 4 Al and 1 Ru; F to 1 Al (×4)"}, "at_the_top": {"bonds_to_the_slab_Å": {"Al1–Ru(s)": [2.51, 2.53], "Al1–Al(s)": [2.72], "C2–Ru(s)": [2.3], "C10–Ru(s)": [2.26], "Ru14–Al(s)": [2.44], "Ru14–Ru(s)": [2.66, 2.7], "F15–Ru(s)": [2.15], "F16–Ru(s)": [2.18], "F18–Al(s)": [1.92], "F19–Al(s)": [1.88]}, "own_bonds_Å": {"Al1–C2": 2.22, "Al1–C6": 1.96, "Al1–C10": 2.33, "Ru14–F15": 1.97, "Ru14–F16": 1.97, "Ru14–F17": 1.92, "Ru14–F18": 2.27, "Ru14–F19": 2.24}, "bader_charge_e": -1.97, "bader_charges_e": {"Al1": 2.05, "C2": -0.47, "C6": -0.7, "C10": -0.46, "Ru14": 0.92, "F15": -0.58, "F16": -0.59, "F17": -0.58, "F18": -0.82, "F19": -0.83}, "work_function_eV": {"clean": 4.91, "with_it": 5.38}, "d_band_centre_of_the_bonded_atoms_when_clean_eV": -0.83, "largest_move_of_a_slab_atom_Å": 0.26}}, "notes": ["Whatever has over nine atoms other than H is in a wider cell than the rest. Each energy is taken against its own cell's clean slab."], "notes_on_the_results": {"doubts": ["Al(CH3)3F* is 0.11 eV higher in rev-vdW-DF2 in the lowest pose found with no bond past the usual limit.", "RuF4* has a moment, but r²SCAN+rVV10 would make the whole slab a magnet. So that method ran without spin, and its energy includes rev-vdW-DF2's change with spin, of -0.00 eV."]}, "run_times": ["a search for a fragment's poses with the learned potential PET-MAD (125 atoms): 1,128 s on 16 vCPUs (AMD EPYC).", "a search for a step's saddles with the learned potential PET-MAD (131 atoms): 8,771 s on 16 vCPUs (Intel Xeon).", "rev-vdW-DF2 search for a saddle and its ends in our DFT code, with the learned potential PET-MAD choosing the steps, 2 runs (131 atoms): 762 to 2,358 s each on 16 vCPUs (AMD EPYC, Intel Xeon).", "rev-vdW-DF2 relaxation of a slab in our DFT code (112 atoms): 59 s on 16 vCPUs (Intel Xeon).", "rev-vdW-DF2 single point on a slab in our DFT code, with a search for lower electronic states, 3 runs (112 to 131 atoms): 43 to 1,492 s each on 16 vCPUs (AMD EPYC, Intel Xeon).", "r²SCAN+rVV10 single point on a slab in our DFT code, with a search for lower electronic states, 2 runs (112 to 131 atoms): 177 to 1,199 s each on 16 vCPUs (AMD EPYC, Intel Xeon).", "optB88-vdW single point on a slab in our DFT code, with a search for lower electronic states, 2 runs (112 to 131 atoms): 83 to 302 s each on 16 vCPUs (AMD EPYC, Intel Xeon).", "RPBE single point on a slab in our DFT code, with a search for lower electronic states, 2 runs (112 to 131 atoms): 69 to 84 s each on 16 vCPUs (AMD EPYC).", "searches for saddles and their ends with a learned potential, and not DFT (131 atoms): 31 s on one shared H100.", "rev-vdW-DF2 force constants of an adsorbate by finite differences in our DFT code, 4 runs (131 atoms): 523 to 2,120 s each on 16 vCPUs (AMD EPYC, Intel Xeon)."]}